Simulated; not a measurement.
{"formula": "Tl2Ag2SnTe4", "space_group": "Fmm2", "property": "refractive index and optical absorption", "method": {"name": "r²SCAN+rVV10 by independent particles, moved to HSE06's gap, without excitons, local fields, phonons or spin–orbit coupling", "program": "dft", "known_error": "In our tests on 54 crystals with direct gaps over 1.2 eV, it missed the refractive index measured below the gap by 3% on average, while Abbe numbers were about a quarter too high, and absorption near the edge was often only half the measured."}, "notes": ["If p, d or f levels of Tl and Te form a band edge, spin–orbit coupling mixes them, which can brighten a weak or forbidden transition, though not one that parity forbids, and can shrink the spread between polarisations.", "The onsets share the error of HSE06's gap. In our tests on 56 compounds of Tl, Pb or Bi, HSE06 without spin–orbit coupling missed the measured gap by 0.5 eV on average, and was usually too wide.", "Coordinates of k are in the reciprocal axes of the conventional cell.", "The remaining notes are on the crystal's structure and ground state.", "r²SCAN+rVV10 puts Cu's and Ag's filled d levels too high, so such a compound's gap is typically 0.6 to 1.1 eV too narrow, and can close."], "caution": "Some of these results are doubtful; see the notes after them.", "values": {"refractive_index_at_long_wavelengths": 3.49, "electronic_permittivity": 12.2, "refractive_index_at_589_nm": 4.15, "refractive_index_at_589_nm_by_polarisation": {"along a": 3.83, "along b": 3.7, "along c": 4.83}, "birefringence_at_long_wavelengths": 0.195, "birefringence_at_589_nm": 1.13, "abbe_number": null, "onset_of_direct_absorption_at_1_per_μm_eV": 1.19, "onset_above_band_gap_eV": 0.28, "onset_of_direct_absorption_at_10_per_μm_eV": 1.78, "direct_absorption_at_589_nm_per_μm": 32, "efficiency_of_an_ideal_solar_cell_0.5_μm_thick_by_direct_absorption_percent": 22.3}, "structure": {"cell": {"a": 11.859, "b": 12.409, "c": 7.504}, "sites": [["Tl", "8b", 0.25, 0.25, 0], ["Ag", "8c", 0, 0.1136, 0.099], ["Sn", "4a", 0, 0, 0.5185], ["Te", "8c", 0, 0.1759, 0.7465], ["Te", "8d", 0.1819, 0, 0.2827]], "relaxed_in": "r²SCAN+rVV10", "starting_structure": "a calculated one, made by putting other elements into a structure from the Materials Project or the Crystallography Open Database and relaxing it with the learned potential PET-OMat"}, "ground_state": {"method": "r²SCAN+rVV10", "program": "dft", "energy_above_hull_meV_per_atom": 5, "magnetic_order": "none"}, "notes_on_the_results": {"notes": ["Every transition is moved up by 0.36 eV, which makes the least direct gap 1.10 eV, as in HSE06. The band gap in HSE06 is 0.91 eV, and without phonons nothing is absorbed between the two.", "The transition across r²SCAN+rVV10's least direct gap, at a point near k = (0, 0, 0.86), is weak: its Kane energy 2|p|²/m is 0.64 eV, as a mean over polarisations (0.00 along a, 1.9 along b and 0.00 along c). The first transition at that point whose mean Kane energy is 1 eV or more lies 1.18 eV higher.", "Some polarisation reaches 1 per μm at 1.11 eV, and at 1.55 eV all of them do, a spread of 0.44 eV. By axis, it is first reached at 1.36 eV along a, 1.11 eV along b and 1.55 eV along c. In between, the strongest absorption falls back to 1.6 per μm, at 1.37 eV.", "Up to 8 eV, the mean ε₂, smoothed by 0.1 eV, has peaks of 11 at 2.1 eV and 17 at 4.1 eV.", "Light of 589 nm lies above the direct gap, so the index there is the real part of a complex one, which we haven't tested and which can change fast with the wavelength. The mean index doesn't rise from 656 nm to 486, where it is 4.54 and 4.15, so it has no Abbe number.", "Sunlight (AM1.5G) offers 52.1 mA/cm² above the band gap of 0.91 eV, of which a film 500 nm thick on a mirror, with no reflection at its front, absorbs 39.4 by direct transitions. With only the radiative loss of a perfect absorber with that gap, a film's efficiency would be 22.3%.", "Spin–orbit coupling, which is left out, narrows the least direct gap by 0.24 eV, and may move the onsets by as much."]}, "run_times": {"this_property": ["HSE06 single point with band energies (9 atoms, 4×4×4 k-mesh, bands at 5 k-points): 37 s on 16 vCPUs (Intel Xeon 6975P-C).", "HSE06 single point (9 atoms, 4×4×4 k-mesh): 11 s on 16 vCPUs (AMD EPYC 9R45).", "r²SCAN+rVV10 single point with independent-particle optics (9 atoms, 5×5×5 k-mesh, 120 bands, k·p interpolation between the k-points): 1.8 min on 4 vCPUs (Intel Xeon).", "r²SCAN+rVV10 single point with independent-particle optics (9 atoms, 5×5×5 k-mesh, 1 k-point for the optics, 15 empty bands): 56 s on 4 vCPUs (Intel Xeon).", "Together these used 24 vCPU-minutes."]}}